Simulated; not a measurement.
{"formula": "Sc6IrIn5", "space_group": "Immm", "property": "relaxed structure and formation energy", "method": {"name": "r²SCAN", "program": "dft", "known_error": "On alloys and other crystals with few anions or none in our tests, it missed measured formation enthalpies by 0.05 eV per atom and volumes by 1.5% on average. Its competing phases and elements may have used any of our builds. Put on one zero, their energies agreed within 0.13 meV per atom in nine of ten, but about one magnetic run in fifty ended in another state."}, "notes": ["A learned potential took the relaxation's first steps, and DFT finished it. No distortion of lower symmetry was looked for, except any that an order of spins or orbitals brings, so the crystal may be unstable against one.", "The values with spin–orbit coupling rest on a further run, with no atom moved. All the others leave it out.", "The hull is built from a list of measured and predicted phases of these elements, in the same method. Most of those were relaxed by a learned potential and then loosely by DFT, which in a few left the potential's cell as it was.", "In our tests the cohesive energies of 22 transition metals missed by 0.4 eV per atom on average, and a compound carries its elements' errors in proportion.", "The states at the Fermi level are averaged over about 0.1 eV.", "A label such as Sc1 counts that element's sites, in the structure's order.", "The formation energy is relative to hcp Sc (ferromagnetic in r²SCAN, unlike the real metal; the moments lower that metal by about 40 meV per Sc atom), fcc Ir and tetragonal In.", "Our list of phases has no other structure of this formula, so none was compared."], "values": {"formation_energy_eV_per_atom": -0.605, "energy_above_hull_meV_per_atom": 47, "cohesive_energy_eV_per_atom": 4.21, "band_gap_eV": 0.0, "states_at_fermi_level_per_eV_per_atom": 0.64, "unenhanced_sommerfeld_coefficient_mJ_per_K2_per_mol_of_atoms": 1.52, "density_g_per_cm3": 6.74, "volume_Å3_per_atom": 21.27, "magnetic_order": "none", "formation_energy_with_spin_orbit_eV_per_atom": -0.607, "band_gap_with_spin_orbit_eV": 0.0, "states_at_fermi_level_with_spin_orbit_per_eV_per_atom": 0.63, "dimensions_of_bonding": 3, "is_polar": false, "nearest_neighbours_Å": {"Sc–Ir": 2.83, "Sc–In": 2.98, "In–In": 3.09}, "neighbours": {"Sc1": "2 Ir at 2.83 Å, 6 In (2 at 3.03, 2 at 3.22 and 2 at 3.32 Å) and 5 Sc (4 at 3.15 and 1 at 3.40 Å)", "Sc2": "1 Ir at 2.90 Å, 7 In at 2.98 to 3.19 Å and 4 Sc (2 at 3.15 and 2 at 3.36 Å)", "Ir": "8 Sc (4 at 2.83 and 4 at 2.90 Å) and 4 In at 3.38 Å [distorted cuboctahedron]", "In1": "4 In at 3.09 Å and 8 Sc (4 at 3.11 and 4 at 3.32 Å) [cuboctahedron]", "In2": "8 Sc (4 at 2.98, 2 at 3.03 and 2 at 3.08 Å), 2 In at 3.17 Å and 2 Ir at 3.38 Å [cuboctahedron]", "In3": "4 In (2 at 3.09 and 2 at 3.17 Å) and 8 Sc (4 at 3.17, 2 at 3.19 and 2 at 3.22 Å) [cuboctahedron]"}, "lowest_mixture_of_other_formulas": [{"formula": "ScIn", "space_group": "P4/mmm", "share_of_atoms": 0.75, "formation_energy_eV_per_atom": -0.556, "structure_is_from": "the Materials Project"}, {"formula": "Sc3Ir2In", "space_group": "P4/mmm", "share_of_atoms": 0.25, "formation_energy_eV_per_atom": -0.94, "structure_is_from": "Alexandria"}], "energy_above_that_mixture_meV_per_atom": 47}, "structure": {"cell": {"a": 4.523, "b": 8.271, "c": 13.646}, "sites": [["Sc", "4g", 0, 0.2057, 0], ["Sc", "8l", 0, 0.2679, 0.3404], ["Ir", "2b", 0, 0.5, 0.5], ["In", "2c", 0.5, 0.5, 0], ["In", "4i", 0, 0, 0.1837], ["In", "4j", 0.5, 0, 0.346]], "relaxed_in": "r²SCAN", "before_relaxation": {"source": "a calculated one from the Alexandria database", "space_group": "Immm", "cell": {"a": 4.596, "b": 8.129, "c": 13.824}, "sites": [["Sc", "4g", 0, 0.2078, 0], ["Sc", "8l", 0, 0.2684, 0.3412], ["Ir", "2b", 0, 0.5, 0.5], ["In", "2c", 0.5, 0.5, 0], ["In", "4i", 0, 0, 0.1843], ["In", "4j", 0.5, 0, 0.3458]]}}, "notes_on_the_results": {"notes": ["Weak moments appear on a coarse mesh of k-points, but the finest leaves only a net 0.17 μB in its cell of 12 atoms, which counts as a trace."]}, "run_times": {"relaxation_and_ground_state": ["The learned potential PET-MAD, first guess at the structure, which DFT may not use (12 atoms): 15 s on 4 vCPUs (AMD EPYC).", "r²SCAN single point, 9 runs (12 atoms): from 24 s (135 k-points, light settings) to 99 s (135 k-points, spin-polarised, light settings) on 4 vCPUs (Intel Xeon), summing to 9.5 min.", "r²SCAN single point, 4 runs (spin-polarised): from 19 s (12 atoms, 432 k-points) to 2.6 min (24 atoms, 72 k-points, light settings) on 16 vCPUs, summing to 5.6 min.", "r²SCAN relaxation, 2 runs (12 atoms, spin-polarised): 33 s (144 k-points, 10 steps) and 2.7 min (432 k-points, 6 steps) on 16 vCPUs.", "r²SCAN single point with band energies (12 atoms, 192 k-points, bands at 176 k-points): 22 s on 16 vCPUs (Intel Xeon).", "r²SCAN single point with density of states (12 atoms, 135 k-points, 1,080-point k-mesh for the density of states): 16 s on 16 vCPUs (AMD EPYC).", "r²SCAN+SOC single point with density of states (12 atoms, 135 k-points, 1,080-point k-mesh for the density of states): 76 s on 16 vCPUs (Intel Xeon).", "Together these used 3.5 vCPU-hours."]}}